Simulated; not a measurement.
{"formula": "Rb2EuI4", "space_group": "Pbam", "property": "Mössbauer parameters", "of": {"nucleus": "151Eu"}, "method": {"name": "r²SCAN+rVV10", "program": "dft", "known_error": "In our tests its isomer shifts missed 26 measured ones by 1.3 mm/s on average, of a range of 14."}, "notes": ["The parameters are for atoms at rest. Velocities are for the γ ray of 21.54 keV. The coupling is eQVzz, for the ground level's tabulated quadrupole moment Q of +903 mb (Stone, IAEA, INDC(NDS)-0833, 2021).", "The isomer shift is against EuF₃, from the density at the nucleus by a straight line that is fitted to the measured shifts of 26 sites. It spreads the shifts of Eu(II) about half as widely again as they are measured. For Eu(III) it has held only in oxides and a fluoride. Beside Cl and Br, r²SCAN left that ion partly divalent, and its shift 4 mm/s too low. We haven't compared this nucleus's calculated couplings with measured ones.", "Spin–orbit coupling is left out, which can move the gradients at and beside Eu and I. In our tests it moved some heavy elements' by next to nothing, and Bi's in Bi₂Se₃ by over half.", "The gradients are those of the magnetic state, whose order, uneven filling of the orbitals or slight distortion can give a site a gradient or an asymmetry that the structure's symmetry forbids.", "The line was fitted to shifts from −13.6 to +0.8 mm/s, so one outside that range may be further off.", "The remaining notes are on the crystal's structure and ground state.", "r²SCAN can make the volume of a compound of divalent Eu 5% too small.", "r²SCAN puts europium's filled 4f states too high, so the real gap may be much wider than r²SCAN's.", "With spin–orbit coupling a gap in r²SCAN+rVV10 is usually too narrow, so it needn't be nearer the real one than the gap without.", "r²SCAN+rVV10 can choose the wrong magnetic order, or give one to a crystal that really has none."], "caution": "The crystal's structure or ground state is in some doubt; see the notes after the results.", "structure": {"cell": {"a": 9.085, "b": 14.446, "c": 4.954}, "sites": [["Rb", "4g", 0.0866, 0.3214, 0], ["Eu", "2b", 0, 0, 0.5], ["I", "4g", 0.2254, 0.053, 0], ["I", "4h", 0.1312, 0.7947, 0.5]], "relaxed_in": "r²SCAN+rVV10", "starting_structure": "a guess, made by putting other elements into another crystal's structure, and relaxing or resizing it with learned potentials"}, "values": {"sites": {"Eu": {"isomer_shift_mm_per_s": -13.8, "quadrupole_coupling_mm_per_s": -8.14, "Vzz_1e21_V_per_m2": -6.48, "asymmetry": 0.79, "Vzz_axis": "towards a neighbouring I"}}}, "ground_state": {"method": "r²SCAN+rVV10", "program": "dft", "energy_above_hull_meV_per_atom": 7, "magnetic_order": "ferromagnetic", "kind_of_order_is_decided_in_this_method": false}, "notes_on_the_results": {"notes": ["No hyperfine field is given, since in our tests at Eu and Gd its contact part was 3 to 8 times the whole measured field.", "The remaining notes are on the crystal's structure and ground state.", "The magnetic order is undecided, since the lowest states are too close to rank with confidence.", "The gap depends on the order: in r²SCAN+rVV10 and on the same k-points, another state, with opposed spins and no net moment, has a gap that is 0.08 eV wider."]}, "run_times": {"this_property": ["r²SCAN+rVV10 single point with electric field gradients (14 atoms, 64 k-points, spin-polarised): 62 s on 16 vCPUs (Intel Xeon)."]}}